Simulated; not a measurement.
{"material": "AlN with Ca on 25% of the cation sites and Sn on 25% of the cation sites, stress-free", "series": ["AlN with 12 Ca on cation sites and 12 X on cation sites, in a cell of 48 formula units, stress-free: the element X changes", "AlN with 12 X on cation sites and 12 Sn on cation sites, in a cell of 48 formula units, stress-free: the element X changes", "AlN with n Ca on cation sites and n Sn on cation sites, in a cell of 48 formula units, stress-free: the number n changes"], "method": "Plane-wave PAW DFT in our DFT code, with static nuclei, in a neutral periodic cell of 48 formula units, Al24Ca12Sn12N48. Structures were searched with the learned potential PET-MAD, which also proposed the steps, and relaxed on r²SCAN+rVV10's forces at the k-point (¼, ¼, ¼). Values in r²SCAN, PBEsol and LDA are each relaxed again in that functional, on its own lattice, and HSE06's are single points on the r²SCAN+rVV10 structures. Energies, gaps and charges are taken on four k-points that include Γ, after a search for lower electronic states, which also tries spin in the main method, and in the others if the gap is narrow. A gap is between the last filled and the first empty level there, a defect's included. The smooth cutoff is centred at 570 eV, or 510 eV in HSE06. The cell's size and c/a are free, and it keeps its hexagonal shape. The cations are in one fixed quasi-random arrangement. Coordinations are Hoppe's effective ones, with their weighted bond lengths. The dopants' and vacancies' sites aren't searched again in the reversed state, so it can differ in energy. Uniform reversal is a climbing elastic band on which the columns of atoms along c are held in step. The atoms are otherwise free. A barrier is its top over the starting state. That top wasn't tested for a second unstable direction, so a lower way may lie beside it. The polarisation is half the charge that a reversal moves along c, by Berry phases. Those phases, and the images' and the reversed state's energies, are at (¼, ¼, ¼). The steepest slope is the field along c at which the band's own path would run downhill throughout. Nothing is relaxed in a field, so it only estimates the intrinsic coercive field. Real films switch by nuclei and moving walls, at lower fields. The free path holds no atoms, and its barrier depends on the cell's size. It was searched with PET-MAD, on which its way between the saddles rests. The other methods have only the saddle that is highest in the main one.", "known_errors": ["The checks against measurements give mean differences, for r²SCAN+rVV10 unless another method is named. Our marks were set beforehand. A value's is in brackets, and changes between compositions or stresses have to be within 50% of their size, with 80% going the right way.", "The polarisation, against the remanent one of AlScN, AlBN, AlYN, AlGdN, GaScN and ZnMgO films: 7% off on 15 values (mark 10%); the changes are 37% off; 6 of 6 go the right way. This met our marks.", "The steepest slope of a uniform reversal's energy against its polarisation, in stress-free cells, against alloy films' coercive fields: 4.0 times as large on 9 values (mark 50%). This missed our marks. In clamped AlScN it's 6 times. Films switch by nuclei and moving walls.", "That slope's relative changes, against those of coercive fields: the changes are 39% off; 12 of 14 go the right way. This met our marks.", "Barriers have no measured values. Other dopants weren't checked, nor the effects of vacancies.", "VASP's r²SCAN+rVV10 differs by 1% on 6 barriers (of 228 meV per formula unit on average).", "In undoped crystals, on 24 barriers (of 409 meV per formula unit on average), the differences from the RPA are 3% for r²SCAN+rVV10, 4% for r²SCAN, 8% for PBEsol, 4% for LDA and 2% for HSE06.", "The free path is searched twice, the second time harder, and the lower sound one is kept. ", "Our DFT code warns that the Berry phases' mesh is coarse, but 2×2×4 k-points changed 7 polarisations by 0.2% at most.", "Another quasi-random arrangement of the dopants changed 12 uniform barriers by 4% on average, and 19 meV per formula unit at most."], "doubts": ["Some of these results are doubtful; see the notes after them."], "starting_state": {"r²SCAN+rVV10": {"a_A": 3.37, "c_A": 5.315, "c_over_a": 1.577, "mean_u": 0.3866, "least_and_most_buckling_of_a_column_A": [0.29, 0.84], "volume_per_cation_site_A3": 26.14, "by_element": {"Al": {"coordination": 3.9, "bond_A": 1.914, "bader_charge_e": 2.48}, "Ca": {"coordination": 4.0, "bond_A": 2.298, "bader_charge_e": 1.45}, "Sn": {"coordination": 3.8, "bond_A": 2.065, "bader_charge_e": 1.96}, "N": {"coordination": 3.3, "bond_A": 1.978, "bader_charge_e": -2.09}}}, "gap_eV": {"r²SCAN+rVV10": 0.73, "HSE06": 1.47}}, "uniform_reversal": {"by the layered hexagonal structure": {"motion": "Each buckled layer flattens, and buckles the other way.", "barrier_meV_per_formula_unit": {"r²SCAN+rVV10": 207.0, "r²SCAN": 218.1, "PBEsol": 175.0, "LDA": 169.7, "HSE06": 216.0}, "polarisation_uC_per_cm2": {"r²SCAN+rVV10": 109.4, "r²SCAN": 109.2, "PBEsol": 109.2, "LDA": 110.9}, "steepest_slope_as_a_field_there_and_back_MV_per_cm": {"r²SCAN+rVV10": [24.1, 21.1], "r²SCAN": [25.5, 22.4], "PBEsol": [21.0, 18.0], "LDA": [20.8, 18.0]}, "reversed_state's_energy_meV_per_formula_unit": {"r²SCAN+rVV10": -3.4, "r²SCAN": -2.5, "PBEsol": -1.8, "LDA": -3.2}, "r²SCAN+rVV10": {"anions'_mean_travel_against_the_cations_A": 1.185, "effective_charge_of_an_anion_over_that_travel_e": -3.01, "images": {"charge_switched_uC_per_cm2": [0.0, 5.4, 13.8, 26.2, 44.6, 70.3, 101.3, 139.9, 169.1, 189.2, 203.0, 212.6, 218.8], "energy_meV_per_formula_unit": [0.0, 9.9, 40.4, 88.5, 144.5, 189.8, 206.9, 185.0, 137.4, 84.4, 38.2, 7.2, -3.4], "largest_force_left_eV_per_A": 0.06}}, "top": {"r²SCAN+rVV10": {"a_A": 3.562, "c_A": 4.541, "c_over_a": 1.275, "mean_u": 0.4906, "least_and_most_buckling_of_a_column_A": [0.02, 0.11], "volume_per_cation_site_A3": 24.94, "by_element": {"Al": {"coordination": 4.0, "bond_A": 1.969, "bader_charge_e": 2.49}, "Ca": {"coordination": 4.7, "bond_A": 2.304, "bader_charge_e": 1.43}, "Sn": {"coordination": 4.4, "bond_A": 2.11, "bader_charge_e": 2.05}, "N": {"coordination": 3.8, "bond_A": 2.044, "bader_charge_e": -2.11}}}, "gap_eV": {"r²SCAN+rVV10": 0.74, "HSE06": 1.48}}}}, "lowest_free_path_found": {"search": "PET-MAD relaxed 10 paths, towards 1 reversed state. The one that was kept, by its r²SCAN+rVV10 top, began as the route by the layered hexagonal structure, taken by single columns. It has 16 high summits in PET-MAD, of which r²SCAN+rVV10 refined 2.", "barrier_meV_per_formula_unit": {"r²SCAN+rVV10": 58.6, "r²SCAN": 56.3, "PBEsol": 59.6, "LDA": 61.6, "HSE06": 55.7}, "r²SCAN+rVV10": {"barrier_eV_per_cell": 2.81, "barrier_over_the_lowest_uniform_one": 0.28, "columns_at_the_top": {"under a fifth of the way": 12, "on their way": 1, "over four fifths of the way": 11}}, "top": {"r²SCAN+rVV10": {"a_A": 3.381, "c_A": 5.341, "c_over_a": 1.579, "mean_u": 0.4822, "least_and_most_buckling_of_a_column_A": [-0.82, 0.9], "volume_per_cation_site_A3": 26.44, "by_element": {"Al": {"coordination": 3.8, "bond_A": 1.906, "bader_charge_e": 2.48}, "Ca": {"coordination": 4.1, "bond_A": 2.329, "bader_charge_e": 1.45}, "Sn": {"coordination": 4.0, "bond_A": 2.073, "bader_charge_e": 1.99}, "N": {"coordination": 3.2, "bond_A": 1.97, "bader_charge_e": -2.1}}}, "gap_eV": {"r²SCAN+rVV10": 1.04, "HSE06": 1.79}}}, "changes": {"from": "AlN, stress-free", "the barrier to uniform reversal by the layered hexagonal structure, in meV per formula unit": {"r²SCAN+rVV10": -19.2, "r²SCAN": -16.7, "PBEsol": -19.5, "LDA": -24.4, "HSE06": -7.6, "methods_agree_on_the_sign": "yes"}, "the barrier on the lowest free path found, in meV per formula unit": {"r²SCAN+rVV10": -36.4, "r²SCAN": -35.1, "PBEsol": -32.9, "LDA": -34.4, "HSE06": -36.3, "methods_agree_on_the_sign": "yes"}, "the polarisation that reverses by the layered hexagonal structure, in μC/cm²": {"r²SCAN+rVV10": -25.6, "r²SCAN": -25.5, "PBEsol": -24.6, "LDA": -25.1, "methods_agree_on_the_sign": "yes"}}, "r²SCAN+rVV10_structure_at_the_top_by_the_layered_hexagonal_structure": {"cell_A": [[10.685, 0.0, 0.0], [0.0, 12.339, 0.0], [0.0, 0.0, 9.081]], "fractional_positions": {"Al": "0.9980 0.0081 0.9862; 0.1574 0.2442 0.9718; 0.9906 0.0035 0.4622; 0.1601 0.2478 0.4706; 0.9936 0.1713 0.7122; 0.1443 0.4026 0.7162; 0.9858 0.6614 0.2399; 0.9893 0.4953 0.4822; 0.9841 0.6552 0.7097; 0.3452 0.1795 0.2349; 0.5104 0.4156 0.2294; 0.5064 0.2548 0.4874; 0.5166 0.9296 0.2235; 0.5190 0.9211 0.7293; 0.8383 0.2518 0.9487; 0.6792 0.9951 0.4750; 0.8367 0.2472 0.4918; 0.6761 0.1663 0.7124; 0.8303 0.4146 0.7109; 0.6701 0.4929 0.9517; 0.8367 0.9155 0.2316; 0.6712 0.4984 0.4962; 0.8311 0.7503 0.4785; 0.6814 0.6633 0.7242", "Ca": "0.9954 0.1676 0.2248; 0.1547 0.4081 0.2224; 0.1774 0.9312 0.2272; 0.1655 0.9290 0.7226; 0.3455 0.0094 0.9757; 0.3511 0.0100 0.4741; 0.3314 0.1733 0.7159; 0.5026 0.4210 0.7218; 0.3249 0.4801 0.9794; 0.3231 0.6627 0.7230; 0.6808 0.0080 0.9756; 0.8303 0.7524 0.9734", "Sn": "0.9905 0.4927 0.9629; 0.1479 0.7588 0.9695; 0.1459 0.7567 0.4811; 0.5077 0.2562 0.9567; 0.5011 0.7451 0.9663; 0.3286 0.6595 0.2252; 0.3252 0.4764 0.4799; 0.5100 0.7523 0.4837; 0.6649 0.1672 0.2322; 0.8196 0.4172 0.2336; 0.6710 0.6623 0.2242; 0.8409 0.9195 0.7232", "N": "0.9795 0.9909 0.2370; 0.1840 0.2339 0.2261; 0.9904 0.1711 0.4800; 0.1382 0.4111 0.4774; 0.9847 0.0210 0.6970; 0.1393 0.2527 0.7051; 0.9952 0.1667 0.9527; 0.1386 0.3955 0.9486; 0.9726 0.5116 0.2252; 0.1477 0.7269 0.2258; 0.9818 0.6555 0.4708; 0.1462 0.9199 0.4691; 0.9853 0.4969 0.7116; 0.1300 0.7364 0.7165; 0.0009 0.6548 0.9683; 0.1462 0.9234 0.9732; 0.3844 0.0269 0.2227; 0.5052 0.2604 0.2257; 0.3398 0.2055 0.4612; 0.5191 0.4155 0.4599; 0.3696 0.9849 0.7218; 0.5301 0.2437 0.7103; 0.3286 0.2000 0.9801; 0.5239 0.4203 0.9845; 0.3526 0.4927 0.2332; 0.5016 0.7481 0.2246; 0.3310 0.6706 0.4615; 0.5343 0.9098 0.4496; 0.2999 0.4794 0.7023; 0.5345 0.7558 0.7202; 0.3231 0.6752 0.9834; 0.5204 0.9011 0.9921; 0.6821 0.9970 0.2401; 0.8202 0.2595 0.2152; 0.6748 0.1668 0.4732; 0.8284 0.4140 0.4805; 0.6692 0.0053 0.7002; 0.8310 0.2552 0.7156; 0.6814 0.1856 0.9611; 0.8218 0.4116 0.9568; 0.6585 0.4993 0.2266; 0.8362 0.7533 0.2408; 0.6761 0.6570 0.4696; 0.8333 0.9083 0.4774; 0.6895 0.5113 0.7137; 0.8325 0.7401 0.7023; 0.6567 0.6445 0.9683; 0.8593 0.9249 0.9677"}}, "notes_on_the_results": {"doubts": ["The single point of the wurtzite phase gave no value in VASP.", "The single point of the top of the route by the layered hexagonal structure gave no value in VASP.", "The single point of the free path's top gave no value in VASP."]}, "run_times": ["one route's r²SCAN+rVV10 relaxations and elastic bands in our DFT code, with starts and steps from PET-MAD (96 atoms): 768 s on 8 vCPUs (AMD EPYC 9755).", "a search for paths with PET-MAD, and its r²SCAN+rVV10 saddles in our DFT code, 2 runs (96 atoms): 3,293 to 5,718 s each on 16 vCPUs (AMD EPYC 9755, Intel Xeon 6975P-C).", "r²SCAN+rVV10 single points in our DFT code, with a search for lower electronic states and Bader charges (96 atoms): 740 s on 8 vCPUs (AMD EPYC 9755).", "the phases, bands and saddle relaxed again in r²SCAN, in our DFT code, with steps from PET-MAD (96 atoms): 509 s on 8 vCPUs (AMD EPYC 9755).", "r²SCAN single points in our DFT code, with a search for lower electronic states (96 atoms): 143 s on 8 vCPUs (AMD EPYC 9755).", "the phases, bands and saddle relaxed again in PBEsol, in our DFT code, with steps from PET-MAD (96 atoms): 406 s on 8 vCPUs (AMD EPYC 9755).", "PBEsol single points in our DFT code, with a search for lower electronic states (96 atoms): 562 s on 8 vCPUs (AMD EPYC 9755).", "the phases, bands and saddle relaxed again in LDA, in our DFT code, with steps from PET-MAD (96 atoms): 545 s on 8 vCPUs (AMD EPYC 9755).", "LDA single points in our DFT code, with a search for lower electronic states (96 atoms): 420 s on 8 vCPUs (AMD EPYC 9755).", "HSE06 single points in our DFT code, with a search for lower electronic states (96 atoms): 116 s on one H100.", "r²SCAN+rVV10 single points in our DFT code, with a search for lower electronic states and Berry phases (96 atoms): 231 s on 8 vCPUs (AMD EPYC 9755).", "r²SCAN single points in our DFT code, with a search for lower electronic states and Berry phases (96 atoms): 250 s on 8 vCPUs (AMD EPYC 9755).", "PBEsol single points in our DFT code, with a search for lower electronic states and Berry phases (96 atoms): 140 s on 8 vCPUs (AMD EPYC 9755).", "LDA single points in our DFT code, with a search for lower electronic states and Berry phases (96 atoms): 119 s on 8 vCPUs (AMD EPYC 9755)."]}